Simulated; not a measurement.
{"formula": "C13H12AgN3S2", "space_group": "P-1", "property": "band gap under pressure", "method": {"name": "r²SCAN+rVV10, from cells of slightly less and more volume with the shape and atoms relaxed, at 0 K", "program": "dft", "known_error": "In our tests of r²SCAN on nine mostly stiff crystals without moments, the gap's dE/d ln V was on average 1.0 eV from the measured one and its dE/dP 7 meV per GPa, though a soft crystal's error per GPa can be many times that."}, "notes": ["Its molecules, chains or layers are only weakly bound to one another, so the modulus, and any slope per GPa, is rough.", "The remaining notes are on the crystal's structure and ground state.", "r²SCAN+rVV10 puts Cu's and Ag's filled d levels too high, so such a compound's gap is typically 0.6 to 1.1 eV too narrow, and can close."], "caution": "Some of these results are doubtful; see the notes after them.", "values": {"gap_slope_with_pressure_meV_per_GPa": -52.8, "gap_slope_with_log_volume_eV": 0.68, "least_direct_gap_slope_with_log_volume_eV": 0.34, "hydrostatic_bulk_modulus_GPa": 12.8}, "structure": {"cell": {"a": 7.679, "b": 8.263, "c": 11.807, "alpha": 81.99, "beta": 75.19, "gamma": 65.49}, "sites": [["Ag", "2i", 0.2287, 0.3313, 0.2231], ["C", "2i", 0.0592, 0.2886, 0.8894], ["C", "2i", 0.081, 0.7429, 0.5637], ["C", "2i", 0.0567, 0.7849, 0.8792], ["C", "2i", 0.1018, 0.7581, 0.0755], ["C", "2i", 0.1536, 0.2969, 0.9725], ["C", "2i", 0.1572, 0.4427, 0.5756], ["C", "2i", 0.1593, 0.7967, 0.9566], ["C", "2i", 0.2114, 0.7612, 0.1627], ["C", "2i", 0.2232, 0.7277, 0.4613], ["C", "2i", 0.302, 0.4152, 0.4739], ["C", "2i", 0.3353, 0.5611, 0.4138], ["C", "2i", 0.3691, 0.993, 0.6883], ["C", "2i", 0.4863, 0.5401, 0.3022], ["N", "2i", 0.0466, 0.6038, 0.6206], ["N", "2i", 0.0962, 0.263, 0.0869], ["N", "2i", 0.2423, 0.9984, 0.6475], ["H", "2i", -0.008, 0.8716, 0.6018], ["H", "2i", 0.1141, 0.7969, 0.249], ["H", "2i", 0.1126, 0.3169, 0.798], ["H", "2i", 0.127, 0.3306, 0.6211], ["H", "2i", 0.0972, 0.8173, 0.7866], ["H", "2i", 0.2495, 0.844, 0.4211], ["H", "2i", 0.2856, 0.8522, 0.1339], ["H", "2i", 0.279, 0.3339, 0.9472], ["H", "2i", 0.2809, 0.8381, 0.9242], ["H", "2i", 0.3876, 0.2813, 0.4429], ["H", "2i", 0.3897, 0.5883, 0.698], ["H", "2i", 0.5384, 0.6474, 0.2871], ["S", "2i", 0.4001, 0.5358, 0.1719], ["S", "2i", 0.4586, 1.0075, 0.2523]], "relaxed_in": "r²SCAN+rVV10", "starting_structure": "a measured one from the Crystallography Open Database"}, "ground_state": {"method": "r²SCAN+rVV10", "program": "dft", "energy_above_hull_meV_per_atom": 231, "band_gap_eV": 2.54, "magnetic_order": "none"}, "notes_on_the_results": {"notes": ["With 2% less and more volume (steps of 0.02 in ln V), and the shape and atoms relaxed, the pressure changes by +0.29 and −0.22 GPa, which is a bulk modulus of 12.8 GPa. Each 1% of volume changes a by 0.51%, b by 0.06% and c by 0.35%, and the angles too.", "The r²SCAN+rVV10 gap changes by −12 meV when squeezed and by +15 meV when stretched, so dE/d ln V is 0.68 eV and dE/dP is −52.8 meV per GPa.", "The least direct gap changes by −6 meV when squeezed and by +7 meV when stretched, so its dE/d ln V is 0.34 eV and its dE/dP is −26.6 meV per GPa.", "A slope of under 1 eV in the volume is within the method's error, so even its sign is unsure.", "The remaining notes are on the crystal's structure and ground state.", "The crystal's relaxation moved far from the starting structure.", "Its volume ends 9% smaller than in the measured structure from which it began. The calculation leaves out thermal and zero-point expansion."]}, "run_times": {"this_property": ["r²SCAN+rVV10 relaxation in a fixed cell, 11 runs (62 atoms, 75 k-points): from 44 s (1 step) to 5.8 min (10 steps) on 16 vCPUs (Intel Xeon), summing to 31 min.", "r²SCAN+rVV10 single point with band energies, 3 runs (62 atoms, 18 k-points): from 19 s (bands at 39 k-points) to 31 s (bands at 23 k-points) on 16 vCPUs (Intel Xeon), summing to 73 s.", "Together these used 8.6 vCPU-hours."]}}